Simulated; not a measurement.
{"material": "amorphous Si₈₁H₁₉ at 2.291 g/cm³", "family": "covalent amorphous films", "design": {"base": "Si", "second": "H", "second_percent": 19, "third": null, "third_percent": 0, "fourth": null, "fourth_percent": 0, "packing": 102}, "nominal_atomic_percent": {"H": 19.0, "Si": 81.0}, "method": "One cell of this glass, which learned potentials quenched from the melt and DFT then relaxed. One cell's values scatter about the glass's. Springs hindered gas molecules from forming while it was hot, and where there is Si they also hinder any O from bonding to C or H. The density is an input. So fast a quench leaves far more dangling bonds than a real film has, and the composition may really crystallise or unmix. VASP then calculated the cells in r²SCAN+rVV10 at one k-point, without spin. A cell counts as relaxed if no force is over 0.15 eV/Å. A learned potential proposes how the ions follow a strain or a field, and directions in which it slides are pinned. That can leave one cell's modulus a fifth too high. The moduli are Voigt's averages, an upper bound. Neighbours are counted within 0.4 Å of the sum of their covalent radii but not across four-membered rings, and their means are over the atoms other than hydrogen. The mean bond length averages each kind of bond's median, and leaves out bonds to hydrogen. The formation energy is from the elements' crystals and molecules, whose runs had their own cutoff and k-meshes, with no correction. The electrons' responses are plain r²SCAN's. The spectrum is of independent electrons on a finer mesh, with the empty bands raised by HSE06's shift. The index is at 633 nm, from ε∞ in a finite field, with that spectrum's dispersion. A defect's absorption can pull a cell's index below √ε∞.", "check_against_measurements": {"summary": "Against measurements on deposited films, at their measured densities, this method's mean error, and its root-mean-square error in a change, were: Young's modulus 15% high and 31% (9 cases, and 4 with no value); index 31% high and 76% (10 cases, and 7 with no value); dielectric constant κ 4% low and 23% (13 cases, and 1 with no value). Over amorphous materials of all sorts, they were 1% high and 2% for 50 bond lengths, and 1% high and 13% for 53 coordination numbers. The index did no better than predicting no change. No formation energy or thermal conductivity was compared.", "properties": {"Young's modulus": {"bar": "missed, with an error in a change of 31%, against a bar of 22% and 143% for predicting no change", "least_change_taken_as_resolved": "37%"}, "dielectric constant κ": {"bar": "missed, with an error in a change of 23%, against a bar of 15% and 40% for predicting no change", "least_change_taken_as_resolved": "27%"}, "mean bond length": {"bar": "missed, with an error in a change of 2.7% among films, against a bar of 2% and 22% for predicting no change", "least_change_taken_as_resolved": "4%"}, "mean coordination number": {"bar": "missed, with an error in a change of 13% (15% among films), against a bar of 10% and 69% for predicting no change", "least_change_taken_as_resolved": "17%"}}, "failed": {"refractive index": "an error in a change of 76%, against a bar of 3.5% and 18% for predicting no change"}}, "atoms_in_the_cell": {"H": 22, "Si": 94}, "density_g_per_cm3": 2.291, "youngs_modulus_gpa": 92.895, "mean_coordination": 4.021, "mean_bond_length_angstrom": 2.334, "formation_energy_ev_per_atom": 0.251, "pressure_gpa": 3.267, "bulk_modulus_gpa": 74.175, "shear_modulus_gpa": 35.97, "failures": [], "structure_from_the_learned_potential": {"cubic_cell_side_angstrom": 12.45, "positions_angstrom": {"H": [[1.786, 7.026, 10.38], [4.353, 7.205, 0.851], [2.898, 8.202, 11.307], [11.435, 8.455, 9.663], [0.855, 7.187, 12.193], [3.961, 8.934, 2.105], [11.975, 9.576, 11.761], [10.253, 6.227, 11.123], [9.461, 6.271, 0.718], [6.095, 9.458, 0.744], [9.004, 8.974, 6.778], [1.254, 8.335, 8.091], [6.807, 6.276, 0.124], [8.055, 10.109, 9.646], [9.891, 10.641, 11.226], [11.804, 6.749, 9.099], [9.868, 8.19, 11.327], [8.77, 7.541, 8.122], [10.035, 10.234, 9.091], [6.184, 8.955, 2.841], [7.948, 7.503, 0.157], [5.047, 7.475, 10.909]], "Si": [[5.664, 9.896, 11.832], [8.185, 3.845, 11.432], [4.424, 11.686, 9.409], [11.743, 10.169, 0.663], [11.361, 0.395, 9.585], [4.255, 9.357, 5.295], [9.923, 6.377, 2.124], [4.877, 6.114, 10.313], [5.806, 12.157, 11.272], [10.83, 6.513, 6.145], [11.933, 5.714, 8.046], [6.458, 11.991, 2.839], [2.162, 7.428, 7.317], [6.279, 0.23, 6.437], [9.714, 12.104, 11.032], [12.389, 5.804, 4.55], [4.116, 11.8, 2.2], [4.049, 2.005, 4.148], [5.695, 4.221, 7.31], [10.709, 4.069, 9.001], [8.516, 2.764, 2.771], [9.374, 8.408, 3.063], [2.713, 12.399, 3.964], [12.194, 12.424, 0.769], [3.433, 4.491, 1.467], [10.722, 11.918, 3.912], [6.258, 1.907, 3.124], [1.583, 0.597, 11.872], [5.093, 1.762, 12.296], [11.293, 9.552, 8.685], [9.33, 5.436, 10.273], [9.534, 2.972, 0.723], [10.804, 9.647, 4.522], [6.254, 5.032, 11.973], [9.245, 2.694, 7.909], [10.52, 8.777, 6.611], [3.652, 7.401, 4.046], [0.938, 9.327, 2.016], [0.481, 11.179, 9.019], [0.277, 3.621, 5.201], [5.601, 3.747, 1.335], [3.334, 6.736, 1.829], [7.673, 2.323, 9.746], [2.441, 4.218, 11.848], [8.787, 11.858, 2.15], [8.625, 4.971, 3.429], [0.581, 2.868, 12.112], [7.096, 7.891, 3.359], [7.15, 9.03, 10.179], [12.137, 2.564, 10.035], [3.085, 9.926, 1.439], [7.376, 1.847, 5.192], [7.711, 0.033, 10.013], [6.076, 10.877, 4.96], [11.624, 0.195, 5.999], [7.787, 3.757, 6.46], [8.633, 8.663, 11.999], [6.898, 7.299, 5.637], [2.351, 11.268, 10.431], [11.708, 3.618, 1.41], [3.229, 1.092, 0.989], [7.845, 6.957, 9.134], [2.554, 5.769, 10.195], [1.57, 7.336, 5.068], [0.303, 2.505, 3.17], [10.016, 0.429, 7.65], [10.929, 2.425, 6.04], [2.429, 1.397, 7.49], [3.831, 2.793, 10.634], [2.534, 2.714, 2.541], [2.139, 3.546, 6.577], [1.193, 11.95, 6.963], [9.507, 9.855, 1.302], [4.649, 0.942, 7.876], [6.496, 5.617, 2.809], [12.102, 5.768, 2.237], [8.69, 5.723, 5.616], [1.752, 5.271, 8.079], [5.188, 5.813, 4.717], [7.181, 9.729, 6.721], [4.391, 8.138, 7.361], [4.196, 3.86, 5.584], [5.495, 2.761, 9.033], [2.28, 10.647, 5.393], [9.556, 1.486, 4.401], [5.776, 6.367, 8.158], [5.528, 9.786, 8.486], [0.401, 0.22, 3.018], [7.967, 11.75, 7.787], [9.951, 0.716, 0.582], [1.142, 7.189, 1.201], [1.904, 1.829, 9.711], [3.362, 9.558, 11.652], [0.664, 9.337, 4.294]]}}, "structure_relaxed_by_dft": {"cubic_cell_side_angstrom": 12.45, "positions_angstrom": {"H": [[1.764, 7.032, 10.362], [4.412, 7.187, 0.844], [2.748, 8.339, 11.223], [11.443, 8.469, 9.649], [0.853, 7.209, 12.174], [3.835, 8.93, 2.09], [12.063, 9.655, 11.731], [10.285, 6.222, 11.098], [9.491, 6.16, 0.748], [6.028, 9.416, 0.768], [9.013, 8.92, 6.808], [1.276, 8.34, 8.122], [6.731, 6.36, 0.168], [8.05, 10.171, 9.728], [9.939, 10.632, 11.232], [11.802, 6.766, 9.098], [10.003, 8.251, 11.16], [8.861, 7.569, 8.146], [10.015, 10.257, 9.035], [6.217, 8.941, 2.859], [8.207, 7.259, 12.398], [4.988, 7.523, 10.919]], "Si": [[5.626, 9.894, 11.859], [8.165, 3.892, 11.472], [4.463, 11.742, 9.443], [11.705, 10.16, 0.644], [11.351, 0.393, 9.569], [4.246, 9.362, 5.283], [9.979, 6.311, 2.142], [4.856, 6.148, 10.334], [5.85, 12.154, 11.326], [10.843, 6.497, 6.129], [11.929, 5.723, 8.048], [6.418, 11.957, 2.792], [2.163, 7.432, 7.322], [6.282, 0.234, 6.439], [9.747, 12.094, 11.035], [12.409, 5.804, 4.537], [4.075, 11.8, 2.227], [4.062, 2.004, 4.154], [5.684, 4.254, 7.312], [10.719, 4.056, 8.981], [8.527, 2.729, 2.777], [9.423, 8.37, 3.032], [2.676, 12.422, 3.984], [12.157, 12.403, 0.912], [3.405, 4.487, 1.496], [10.46, 11.881, 3.831], [6.283, 1.859, 3.142], [1.529, 0.604, 11.982], [5.093, 1.773, 12.332], [11.287, 9.564, 8.666], [9.335, 5.442, 10.263], [9.525, 2.967, 0.708], [10.768, 9.66, 4.522], [6.226, 5.102, 11.994], [9.204, 2.67, 7.97], [10.519, 8.768, 6.605], [3.664, 7.412, 4.03], [0.865, 9.313, 2.031], [0.473, 11.2, 9.0], [0.268, 3.628, 5.229], [5.586, 3.768, 1.333], [3.356, 6.753, 1.808], [7.642, 2.34, 9.816], [2.441, 4.219, 11.863], [8.696, 11.75, 2.074], [8.698, 4.914, 3.467], [0.586, 2.854, 12.076], [7.147, 7.858, 3.311], [7.145, 9.072, 10.221], [12.158, 2.535, 9.988], [2.982, 9.968, 1.444], [7.379, 1.836, 5.205], [7.733, 0.029, 10.024], [6.034, 10.9, 4.944], [11.693, 0.153, 5.917], [7.78, 3.735, 6.494], [8.731, 8.537, 11.873], [6.954, 7.327, 5.605], [2.329, 11.368, 10.411], [11.711, 3.586, 1.397], [3.215, 1.101, 1.03], [7.875, 6.999, 9.11], [2.541, 5.768, 10.204], [1.586, 7.334, 5.068], [0.252, 2.483, 3.196], [10.065, 0.437, 7.611], [10.968, 2.363, 6.084], [2.486, 1.426, 7.457], [3.835, 2.788, 10.647], [2.494, 2.715, 2.582], [2.163, 3.568, 6.568], [1.236, 11.985, 6.976], [9.476, 9.761, 1.218], [4.694, 0.977, 7.896], [6.561, 5.566, 2.805], [12.175, 5.728, 2.215], [8.694, 5.694, 5.644], [1.744, 5.272, 8.084], [5.229, 5.842, 4.695], [7.16, 9.745, 6.685], [4.377, 8.163, 7.368], [4.208, 3.896, 5.549], [5.495, 2.817, 9.048], [2.275, 10.65, 5.403], [9.569, 1.488, 4.447], [5.769, 6.393, 8.188], [5.522, 9.776, 8.527], [0.245, 0.194, 3.211], [7.997, 11.769, 7.755], [9.919, 0.693, 0.605], [1.166, 7.196, 1.178], [1.954, 1.81, 9.679], [3.3, 9.642, 11.658], [0.637, 9.337, 4.316]]}}, "run_times": ["melt and quenches on learned NEPs in LAMMPS, and an anneal on PET-MAD-S 1.6, 6 runs (115 to 116 atoms): 3,124 to 3,694 s each on 4 vCPUs (AMD EPYC, Intel Xeon).", "r²SCAN+rVV10 relaxation in VASP, 6 runs (115 to 116 atoms): 187 to 711 s each on 16 vCPUs (AMD EPYC, Intel Xeon).", "r²SCAN response to a field in VASP, 3 runs (115 to 116 atoms): 740 to 1,409 s each on 16 vCPUs (AMD EPYC, Intel Xeon).", "r²SCAN+rVV10 force constants in VASP, 3 runs (115 to 116 atoms): 286 to 499 s each on 16 vCPUs (AMD EPYC, Intel Xeon).", "r²SCAN+rVV10 elastic constants in VASP, 6 runs (115 to 116 atoms): 367 to 789 s each on 16 vCPUs (AMD EPYC, Intel Xeon).", "HSE06 levels in VASP, 4 runs (115 to 116 atoms): 39 to 74 s each on 16 vCPUs (AMD EPYC, Intel Xeon).", "r²SCAN optical spectrum in VASP, 4 runs (115 to 116 atoms): 174 to 295 s each on 16 vCPUs (AMD EPYC, Intel Xeon).", "r²SCAN response to a field in VASP, with no result: 29 s on 16 vCPUs (Intel Xeon)."]}